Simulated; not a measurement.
{"formula": "AgInP2Se6", "space_group": "P-31c", "property": "point defect", "of": {"defect": "As on Se's site"}, "method": {"name": "HSE06 supercell at one k-point, with the atoms held where r²SCAN+rVV10 left them after a search in PBEsol, and corrected for its size", "program": "VASP 6.6.1, with our DFT code for the band gap and the permittivities, and pydefect 0.10.1 for the correction"}, "notes": ["Charges from +1 to −3 were calculated, in a supercell of 60 atoms whose images lie 11.2 Å apart. There, at one mean-value k-point, away from Γ, VASP relaxed 18 defect structures with PBEsol, and then, with r²SCAN+rVV10, the best at each charge that the defect held. A relaxation stops, often at its first step in the second functional, once it is predicted to gain under 4 meV more in the first or 8 meV in the second, and that gain is counted. One that runs out of steps may have up to 50 meV left. The size correction (after Kumagai and Oba) uses a static permittivity of 6.7 to 16.1 by axis.", "Only the nearest neighbours are listed, so longer bonds may be left out.", "The remaining notes are on the crystal's structure and ground state.", "r²SCAN+rVV10 puts Cu's and Ag's filled d levels too high, so such a compound's gap is typically 0.6 to 1.1 eV too narrow, and can close."], "caution": "Some of these results are doubtful; see the notes after them.", "values": {"host_band_gap_eV": 1.45, "stable_charges": [1, 0, -1], "transition_levels": [{"charges": "+1/0", "above_valence_band_eV": 0.11, "below_conduction_band_eV": 1.33}, {"charges": "0/-1", "above_valence_band_eV": 0.86, "below_conduction_band_eV": 0.59}]}, "structure": {"cell": {"a": 6.492, "c": 13.416}, "sites": [["Ag", "2c", "1/3", "2/3", 0.25], ["In", "2a", 0, 0, 0.25], ["P", "4f", "1/3", "2/3", 0.6656], ["Se", "12i", 0.0159, 0.3373, 0.6183]], "relaxed_in": "r²SCAN+rVV10", "starting_structure": "a measured one from the Crystallography Open Database"}, "ground_state": {"method": "r²SCAN+rVV10", "program": "our DFT code", "energy_above_hull_meV_per_atom": 0, "magnetic_order": "none"}, "notes_on_the_results": {"notes": ["VASP then ran HSE06 on four of the defect's structures and on the perfect cell, with the atoms held. Those are the states that were stable in r²SCAN or might become so, and the hybrid hasn't tested any other charge. The valence-band top is the perfect cell's highest level, moved by r²SCAN's step from its k-point to the true top, and the gap of 1.4 eV is HSE06's by our DFT code.", "As the Fermi level rises through the gap, the defect's charge goes from +1 to 0, then −1. (+1/0) lies 0.11 eV above the valence-band top and 1.33 eV below the conduction-band bottom. (0/−1) lies 0.86 eV above the valence-band top and 0.59 eV below the conduction-band bottom.", "Counting from the valence-band top, the study from r²SCAN+rVV10's energies, in the same gap, has (0/−1) at 0.87 eV.", "At a charge of −1, it has 1 P at 2.23 Å, 1 In at 2.63 Å and 1 Ag at 2.71 Å, where Se had 1 P at 2.19 Å, 1 In at 2.78 Å and 1 Ag at 2.86 Å. At a charge of 0, with one unpaired electron and 59% of the atoms' spin on one As and one Ag, it has 1 P at 2.27 Å, 1 Ag at 2.67 Å and 1 In at 2.67 Å, where Se had 1 P at 2.19 Å, 1 In at 2.78 Å and 1 Ag at 2.86 Å. At a charge of +1, it has 1 P at 2.26 Å, 1 Se at 2.55 Å and 1 In at 2.74 Å, where Se had 1 P at 2.19 Å and 1 In at 2.78 Å, and lies 0.7 Å off the site.", "The level (+1/0) lies so near the valence-band top that the charge +1 may not be stable."], "on_the_method": {"known_error": "Only two deep acceptors' levels were checked, which were 0.06 and 0.13 eV deeper than measured."}}, "run_times": {"this_property": ["Our DFT code, r²SCAN single point, 2 runs (20 atoms): 15 s (32 k-points) and 25 s (108 k-points) on 4 vCPUs (AMD EPYC).", "Our DFT code, r²SCAN single point with band energies, 5 runs (20 atoms, 75 k-points): from 8 s (bands at 15 k-points) to 16 s (bands at 55 k-points) on 16 vCPUs (AMD EPYC), summing to 51 s.", "Our DFT code, HSE06 single point with band energies (20 atoms, 48 k-points, bands at 2 k-points): 2.8 min on 32 vCPUs (AMD EPYC).", "Our DFT code, HSE06 single point (20 atoms, 48 k-points): 3.5 min on 16 vCPUs (AMD EPYC).", "Our DFT code, r²SCAN single point with band energies (20 atoms, 48 k-points, bands at 4 k-points): 24 s on 4 vCPUs (AMD EPYC).", "Our DFT code, r²SCAN DFPT Γ-point phonons, permittivity and Born charges with their ground state (20 atoms, 75 k-points, further k-points of its own for the field's response): 3.4 min on 16 vCPUs (AMD EPYC).", "pydefect, finite-size charge corrections, 39 runs: 2 to 5 s each on 4 vCPUs (AMD EPYC), summing to 2.0 min.", "Its runs, timed or not, include those on the perfect crystal, and the semilocal search for the defect's structures."]}}